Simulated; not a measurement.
{"formula": "La2ScCo9", "space_group": "R-3m", "property": "electric field gradients and quadrupole couplings", "method": {"name": "r²SCAN", "program": "dft", "known_error": "In our tests on 74 crystals, none a known magnet or with a U, 83 quadrupole couplings lay typically 10% from the measured ones, but small ones can be far off, and in four salts with nearly degenerate d orbitals Fe's Mössbauer splittings were mostly 1.6 to 3 times too large."}, "notes": ["The gradients are for atoms at rest. Vzz is the tensor's principal value of largest size. A coupling is the size of eQVzz/h, for the isotope's tabulated quadrupole moment Q (Stone, IAEA, INDC(NDS)-0833, 2021). A site's number counts its element's sites in the structure's order.", "The gradients are those of the magnetic state, whose order, uneven filling of the orbitals or slight distortion can give a site a gradient or an asymmetry that the structure's symmetry forbids. Where it makes a site's atoms differ, the largest is given. An NQR line leaves out the hyperfine field of that order, which would split it.", "The remaining notes are on the crystal's structure and ground state.", "r²SCAN puts the magnetic metals Cr, Fe and Co too low in energy beside many of their compounds, so one that has been made can seem unstable, most of all where that element is among its competing phases.", "r²SCAN can give a metal moments that are too large, or that the real one lacks, and can choose the wrong order."], "caution": "Some of these results are doubtful; see the notes after them.", "values": {"sites": {"La": {"Vzz_1e21_V_per_m2": -10.7, "asymmetry": 0.0, "isotope": "139La", "quadrupole_coupling_size_MHz": 53.2, "highest_NQR_line_MHz": 11.4}, "Sc": {"Vzz_1e21_V_per_m2": 3.87, "asymmetry": 0.0, "Vzz_axis": "along c", "isotope": "45Sc", "quadrupole_coupling_size_MHz": 20.6, "highest_NQR_line_MHz": 4.42}, "Co1": {"Vzz_1e21_V_per_m2": -2.76, "asymmetry": 0.0, "isotope": "59Co", "quadrupole_coupling_size_MHz": 28.0, "highest_NQR_line_MHz": 6.01}, "Co2": {"Vzz_1e21_V_per_m2": -2.33, "asymmetry": 0.0, "isotope": "59Co", "quadrupole_coupling_size_MHz": 23.7, "highest_NQR_line_MHz": 5.07}, "Co3": {"Vzz_1e21_V_per_m2": 4.79, "asymmetry": 0.62, "isotope": "59Co", "quadrupole_coupling_size_MHz": 48.6, "highest_NQR_line_MHz": 9.99}}}, "structure": {"cell": {"a": 5.016, "c": 24.782}, "sites": [["La", "6c", 0, 0, 0.1419], ["Sc", "3a", 0, 0, 0], ["Co", "3b", 0, 0, 0.5], ["Co", "6c", 0, 0, 0.3272], ["Co", "18h", 0.1574, 0.8426, 0.4093]], "relaxed_in": "r²SCAN", "starting_structure": "a calculated one from the Alexandria database"}, "ground_state": {"method": "r²SCAN", "program": "dft", "energy_above_hull_meV_per_atom": 115, "magnetic_order": "ferromagnetic"}, "notes_on_the_results": {"notes": ["At La, Co1, Co2 and Co3, a coarser mesh of k-points may change the gradient by up to a quarter, or by 0.04 × 10²¹ V/m² where it is small."]}, "run_times": {"this_property": ["r²SCAN single point with electric field gradients, 2 runs (12 atoms, spin-polarised): 39 s (500 k-points) and 43 s (1,323 k-points) on 16 vCPUs."]}}